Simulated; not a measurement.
{"formula": "CuB2O4", "space_group": "I-42d", "property": "surface energy and band edges", "of": {"face": "(1 1 0)", "terminations": ["O, with B at 0.42 Å beneath it as cut", "O, with CuBO at 0.43 Å beneath it as cut"]}, "method": {"name": "r²SCAN on a slab, with HSE06 for the band edges that are marked so", "program": "dft", "known_error": "Magnets with a gap are untested, and on ten faces of other crystals ionisation energies were on average 0.8 eV too low in r²SCAN and 0.4 eV off in HSE06, and up to 1.7 and 1.1 too low."}, "notes": ["The cut parts groups that share a corner in the crystal, and leaves the bridging O on only one of them. Such a face may bond again in a way that wasn't found, and lie much lower.", "The slab was started in the crystal's magnetic order, and no other was tried at the face.", "The band edges are the crystal's own, and leave out the face's states in the gap, which either side may hold.", "The moments are sizes, for each element's outermost atoms, however deep those lie. Each is within a sphere whose radius is about 0.4 of its atom's shortest bond, so a change in that bond at the face changes the value by that alone.", "The cut breaks 8.8 B–O (1.45 to 1.48 Å) and 4.4 Cu–O (1.90 to 1.99 Å) bonds per nm², for the two new faces together.", "The slab's two sides differ, so its energy and stress are their means, and any pair of numbers is in the order of the terminations.", "The slab's atoms weren't shaken in DFT, so any distortion that orders the orbitals at the face may have been missed. In our tests with a U on six faces whose ions have a choice of orbitals, shaking lowered two surface energies, by 12 and 23%.", "The slab is bare and stoichiometric. A learned potential (PET-OMat) chose its cut and starting positions, from which r²SCAN relaxed it, with its middle held. A reconstruction may have been missed.", "The remaining notes are on the crystal's structure and ground state.", "r²SCAN can choose the wrong magnetic order, or give one to a crystal that really has none."], "caution": "Some of these results are doubtful; see the notes after them.", "values": {"mean_surface_energy_J_per_m2": 1.25, "ionisation_energy_eV": [7.54, 7.54], "electron_affinity_eV": [6.1, 6.1], "ionisation_energy_hse06_eV": [8.74, 8.77], "electron_affinity_hse06_eV": [4.99, 5.02], "filled_surface_states_above_valence_top_eV": 0.72, "empty_surface_states_below_conduction_bottom_eV": 0.27, "mean_tensile_surface_stress_averaged_over_directions_N_per_m": 0.7, "outer_atoms_move_out_from_slab_middle_A": [{"O": 0.09}, {"O": 0.04}], "moment_within_spheres_of_topmost_atoms_μB": [{"Cu": 0.57}, {"Cu": 0.56}], "their_moment_within_spheres_in_the_crystal_μB": [{"Cu": 0.69}, {"Cu": 0.7}]}, "structure": {"cell": {"a": 11.483, "c": 5.626}, "sites": [["Cu", "4a", 0, 0, 0], ["Cu", "8d", 0.4182, 0.25, 0.125], ["B", "8d", 0.9995, 0.25, 0.125], ["B", "16e", 0.1477, 0.6851, 0.4473], ["O", "8d", 0.2528, 0.25, 0.125], ["O", "8d", 0.5837, 0.25, 0.125], ["O", "16e", 0.0697, 0.6588, 0.2448], ["O", "16e", 0.074, 0.1879, 0.2979]], "relaxed_in": "r²SCAN", "starting_structure": "a measured one from the Crystallography Open Database", "slab": {"atoms": 126, "thickness_A": 24.4, "surface_cell": {"a": 5.63, "b": 8.59, "gamma": 70.9}}}, "ground_state": {"method": "r²SCAN", "program": "dft", "energy_above_hull_meV_per_atom": 0, "magnetic_order": "ferrimagnetic", "kind_of_order_is_decided_in_this_method": false}, "notes_on_the_results": {"notes": ["Another cut of this face, which the learned potential puts about as low or lower, wasn't calculated to the end or failed a check.", "The remaining notes are on the crystal's structure and ground state.", "The magnetic order is undecided, since the lowest states are too close to rank with confidence.", "The gap depends on the order: in r²SCAN and on the same k-points, another state, with opposed spins and no net moment, has a gap that is 0.13 eV wider.", "Without a U, the gap in r²SCAN of a compound with moments on an open d shell can be several times too narrow."]}, "run_times": {"this_property": ["The learned potential PET-OMat, first guess at the structure, which DFT may not use (42 atoms): 15 s on 4 vCPUs (AMD EPYC).", "The learned potential PET-OMat, screening and relaxations of candidate slabs, 9 runs: from 9 s (at most 96 atoms) to 9.4 min (at most 200 atoms, 8 faces) on 16 vCPUs (AMD EPYC), summing to 29 min.", "r²SCAN single point, 20 runs (spin-polarised): from 24 s (42 atoms, 32 k-points) to 8.1 min (210 atoms, 8 k-points, cell with vacuum) on 16 vCPUs (AMD EPYC), summing to 72 min.", "r²SCAN single point, 5 runs (spin-polarised, cell with vacuum): from 11 min to 27 min (both of those: 252 atoms, 25 k-points) on 32 vCPUs, summing to 76 min.", "r²SCAN relaxation in a fixed cell, 2 runs (spin-polarised, cell with vacuum, 5 steps): 56 s (84 atoms, 6 k-points) and 2.8 min (126 atoms, 12 k-points) on 16 vCPUs (AMD EPYC).", "r²SCAN single point with band energies, 2 runs (spin-polarised): 13 s (42 atoms, 24 k-points, bands at 1 k-point) and 6.4 min (126 atoms, 20 k-points, bands at 29 k-points, cell with vacuum) on 16 vCPUs (AMD EPYC).", "HSE06 single point with band energies (42 atoms, 24 k-points, bands at 3 k-points, spin-polarised): 3.0 min on 16 vCPUs (AMD EPYC).", "HSE06 single point (84 atoms, 6 k-points, spin-polarised, cell with vacuum): 4.2 min on 16 vCPUs (AMD EPYC).", "Together these used 72 vCPU-hours.", "These runs were for 7 cuts of its faces together."]}}